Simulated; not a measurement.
{"formula": "Mg2BiSe", "space_group": "R-3m", "property": "electric field gradients and quadrupole couplings", "method": {"name": "r²SCAN", "program": "dft", "known_error": "In our tests on 74 crystals, 83 quadrupole couplings of various elements lay typically 10% from the measured ones, and within 25% four times in five, though small ones can be far off."}, "notes": ["The gradients are for atoms at rest. Vzz is the tensor's principal value of largest size. A coupling is the size of eQVzz/h, for the isotope's tabulated quadrupole moment Q (Stone, IAEA, INDC(NDS)-0833, 2021, and for Bi arXiv:2503.19488). The gradients are calculated with harder PAW data than usual, which can change the gradients at elements other than Bi by about a tenth.", "Spin–orbit coupling is left out, which can move the gradients at and beside Bi. In our tests it moved some heavy elements' by next to nothing, and Bi's in Bi₂Se₃ by over half."], "caution": "Some of these results are doubtful; see the notes after them.", "structure": {"cell": {"a": 3.893, "c": 21.797}, "sites": [["Mg", "6c", 0, 0, 0.2385], ["Bi", "3a", 0, 0, 0], ["Se", "3b", 0, 0, 0.5]], "relaxed_in": "r²SCAN", "starting_structure": "a calculated one from the Alexandria database"}, "values": {"sites": {"Mg": {"Vzz_1e21_V_per_m2": -0.63, "asymmetry": 0.0, "isotope": "25Mg", "quadrupole_coupling_size_MHz": 3.05, "highest_NQR_line_MHz": 0.914}, "Bi": {"Vzz_1e21_V_per_m2": -56.7, "asymmetry": 0.0, "Vzz_axis": "along c", "isotope": "209Bi", "quadrupole_coupling_size_MHz": 578, "highest_NQR_line_MHz": 96.4}, "Se": {"Vzz_1e21_V_per_m2": 0.25, "asymmetry": 0.0}}}, "ground_state": {"method": "r²SCAN", "program": "dft", "energy_above_hull_meV_per_atom": 88, "magnetic_order": "none"}, "notes_on_the_results": {"notes": ["By Löwdin's projections, Bi's p orbital along the axis of Vzz holds 1.67 electrons, and the two across it 1.31 each on average. These counts move charge from anions to cations, so they compare only between sites with like neighbours, and to about 0.03 electron. In our tests such counts followed large changes of a gradient, but not always those of about 10%.", "At Mg and Se, a coarser mesh of k-points may change the gradient by up to a quarter, or by 0.04 × 10²¹ V/m² where it is small."]}, "run_times": {"this_property": ["r²SCAN single point with electric field gradients, 2 runs (4 atoms, 800 eV cutoff): 21 s (4,624 k-points) and 34 s (10,800 k-points) on 16 vCPUs (AMD EPYC).", "r²SCAN single point (4 atoms, 2,704 k-points): 27 s on 4 vCPUs (AMD EPYC).", "Together these used 16 vCPU-minutes."]}}